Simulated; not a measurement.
{"formula": "ScAg3Al2", "space_group": "P6_3/mmc", "property": "optical response and colour of a metal", "method": {"name": "r²SCAN", "program": "dft", "known_error": "In our tests on 21 metals, its reflectance near 633 nm missed the measured one by 4 percentage points in the median, but by 19 to 28 in copper, TiN and AuAl₂, and in an earlier test by 38 in VN."}, "notes": ["The spectrum is that of independent particles, without local fields or spin–orbit coupling. The free electrons' damping isn't calculated, but taken as 0.1 eV. The transitions between bands are smeared by 0.1 eV, and their lifetimes, which would smooth peaks and dips, are left out.", "A reflectance is a flat surface's at normal incidence, and the colour is that of its mirror reflection in daylight. They and ε are means over polarisations. The film is free-standing and has that mean ε, and the sunlight is AM1.5G. The sphere is far smaller than the wavelength, and a value for a range is a mean over photon energy.", "r²SCAN puts the filled d bands of Ag too high, so any transitions from them begin too low, in a true metal by some tenths of an eV.", "The lowest plasmon is taken as the first energy at which ε₁ rises through zero with an ε₂ under 2, or under 5 if that zero is sharp. The strongest peak of energy loss can lie far higher. Over 8 eV ε₁ often grazes zero, so the plasmon can be many eV wide, and another zero could have counted. Its energy hasn't been tested against measurement."], "values": {"unscreened_plasma_energy_of_free_electrons_eV": 4.51, "least_unscreened_plasma_energy_over_polarisations_eV": 4.14, "polarisation_of_plasmon_and_onset": "along c", "lowest_plasmon_eV": 11.75, "interband_onset_eV": null, "reflectance_percent": {"450 nm": 54, "550 nm": 51, "633 nm": 54, "650 nm": 55}, "permittivity_at_633_nm": {"ε1": -3.7, "ε2": 15}, "interband_ε2": {"0.5 eV": 126, "0.75 eV": 76, "1 eV": 30, "1.25 eV": 16, "1.5 eV": 14, "2 eV": 15, "3 eV": 12, "5 eV": 5.6}, "plasmonic_quality_−ε1/ε2_at_633_nm": 0.24, "colour_CIELAB": {"L*": 77, "a*": 3, "b*": -1, "C*": 3}, "sunlight_absorbed_by_an_opaque_piece_percent": 37, "daylight_through_a_10_nm_film_percent": 32, "width_of_hyperbolic_range_eV": 0.0, "absorption_of_a_small_sphere_in_water_um2_per_um3": {"400 to 700 nm": 19, "700 to 1350 nm": 6.1}, "mean_interband_ε2_from_800_to_2500_nm": 47}, "structure": {"cell": {"a": 4.519, "c": 11.897}, "sites": [["Sc", "2b", 0, 0, 0.25], ["Ag", "2a", 0, 0, 0], ["Ag", "4f", "1/3", "2/3", 0.1194], ["Al", "4f", "1/3", "2/3", 0.6201]], "relaxed_in": "r²SCAN", "starting_structure": "a calculated one from the Alexandria database"}, "ground_state": {"method": "r²SCAN", "program": "dft", "energy_above_hull_meV_per_atom": 64, "magnetic_order": "none"}, "notes_on_the_results": {"notes": ["The free electrons' plasma energy is 4.51 eV (4.1 across c and 5.2 along c). The plasmon is given for light polarised along c, where the crystal conducts best. That polarisation's ε₁ first rises through zero at 3.48 eV, but with an ε₂ of 5.4 that is too damped to count as a plasmon. The lowest zero that is sharp, or has little loss, is the plasmon at 11.75 eV.", "Up to 8 eV, the mean ε₂ of the transitions between bands has a local peak of 127 at 0.5 eV. For light polarised along c, the ε₂ of the transitions between bands is already over 1 at 0.3 eV, the lowest energy that is looked at, so no onset is given. A clear window, in which it stays under 1 just above the plasmon, is looked for only where the plasmon lies under 5 eV.", "At 633 nm, by axis, ε is −1.1 + 15i across c and −8.9 + 17i along c. Depending on the polarisation, it reflects 50% across c and 63% along c, a contrast of 13 points.", "Between 0.5 and 5 eV, a small sphere of it in water absorbs with its most prominent peak at 3.20 eV, where its cross-section for each volume is 37 μm² per μm³ and ε is −2.7 + 4.9i for the polarisation that absorbs most. By 5 eV that cross-section has risen further, to 95. The sphere's plasmon needs ε₁ near −3.5 and a small ε₂.", "From 2.17 eV to 3.23 eV, ε₁ is negative for one polarisation and positive for another, and that is the widest of several such stretches. But to count as hyperbolic it has to be larger in size than ε₂ in both, and no such range is 0.05 eV wide. Within that stretch it comes nearest at 2.40 eV, where ε is 4.4 + 13i across c and −10 + 11i along c."]}, "run_times": {"this_property": ["r²SCAN single point with independent-particle optics (12 atoms, 400 k-points, 149 bands, k·p interpolation between the k-points): 1.8 min on 4 vCPUs (AMD EPYC)."]}}